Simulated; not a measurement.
{"formula": "PbSe", "space_group": "Fm-3m", "property": "a calculation that gave no result", "of": {"calculation": "a search for hops corrected by DFT", "settings": {"ion": "Se", "by": "interstitial", "charge": 0, "directions": 1}}, "method": {"name": "a search for hops corrected by DFT, for the crystal as relaxed in r²SCAN+rVV10", "program": "UPET 0.3.1, and the DFT code"}, "notes": ["The remaining notes are on the crystal's structure and ground state.", "Without spin–orbit coupling, the gap in r²SCAN+rVV10 of a compound of Pb, Bi or Po can be far wider than the real one, as it is in PbTe and Bi₂Te₃.", "With spin–orbit coupling a gap in r²SCAN+rVV10 is usually too narrow, so it needn't be nearer the real one than the gap without."], "structure": {"cell": {"a": 6.14}, "sites": [["Pb", "4a", 0, 0, 0], ["Se", "4b", 0.5, 0.5, 0.5]], "relaxed_in": "r²SCAN+rVV10", "starting_structure": "a measured one from the Crystallography Open Database"}, "ground_state": {"method": "r²SCAN+rVV10", "program": "dft", "energy_above_hull_meV_per_atom": 0, "magnetic_order": "none"}, "notes_on_the_results": {"notes": ["No barrier is given for interstitial Se in a neutral cell, since one candidate hop was only screened, and not followed to its saddle, and the learned potential errs too much for this defect to be sure that this hop isn't the lowest. The search ran in the learned potential PET-MAD, in a supercell of 54 atoms that repeats every 13.0 Å, with the crystal's lattice held. The supercell is neutral, but its interstitial may pass charge to the crystal's bands, and a real one may be charged. As the potential relaxes it in this supercell, without DFT, the interstitial can rest in several forms. Form A is a pair of Se atoms 2.34 Å apart that share one Se site. Form B, which is 0.61 eV higher, is at (0.25, 0.25, 0.25), with 4 Pb at 2.82 Å and 4 Se at 3.06 to 3.12 Å. Energies are counted from the interstitial's lowest form, and the potential's values, in the same supercell, are in brackets. Those, and the lengths of the hops, come from structures that the potential relaxed and DFT didn't. The interstitial's hop calculated in r²SCAN+rVV10 is one from form A to form A, in which 3 atoms move together, by 2.00, 1.18 and 1.17 Å, with its saddle at −0.09 eV (0.15). The potential's own energies, on structures that it relaxed and DFT didn't, give 0.15 eV in this supercell. Taken as they stand, DFT's give a path along ⟨110⟩ at 0.09 eV above the saddle that has sunk lowest. That figure fails a check, so it may be far off, and doesn't count as a value. For such a defect a potential can be much farther from DFT than for a simple ion in a salt. In the supercell the potential has 0.15 eV for the saddle that limits its own easiest path, and on the same structures, with no atom moved, a second potential, PET-OMat, has 0.00 eV.", "The remaining notes are on the crystal's structure and ground state.", "An estimate puts this formula's other structure higher. It rests on a stored DFT result in the DFT code's r²SCAN+rVV10."]}, "run_times": {"this_calculation": ["The learned potential PET-MAD, relaxations and nudged elastic bands for an interstitial's hops (55 atoms, at least 2 paths, minima and saddles relaxed again with 325 atoms): 94 s on 16 vCPUs (AMD EPYC).", "The learned potential PET-MAD, finite-difference Hessian to precondition DFT's steps, 2 runs (55 atoms): 23 s each on 4 vCPUs (Intel Xeon).", "r²SCAN+rVV10 single point, 4 runs (55 atoms, 4 k-points, spin-polarised): 3.0 to 3.6 min each on 16 vCPUs, summing to 13 min.", "Together these used 4.0 vCPU-hours."]}}